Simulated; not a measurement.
{"formula": "Ag2MgGeS4", "space_group": "I-4", "property": "large polarons", "method": {"name": "r²SCAN, by Fröhlich's model and Feynman's solution of it, from the band masses, the Born charges and the vibrations at Γ", "program": "dft", "known_error": "In our tests on six simple semiconductors and halides, the electrons' coupling lay within 20% of the value that follows from measurements in five (listed by Devreese, arXiv:cond-mat/0004497) and was half of it in CuCl (whose measured phonon we took from memory), and holes, edges of d or f bands and compounds of Pb, Bi or Po weren't tested."}, "notes": ["Masses are in electron masses, at the polar phonons' energy from each band edge, and α is the Fröhlich coupling. The model leaves out short-range forces, which can trap a carrier whatever its α.", "The remaining notes are on the crystal's structure and ground state.", "r²SCAN puts Cu's and Ag's filled d levels too high, so such a compound's gap is typically 0.6 to 1.1 eV too narrow, and can close."], "structure": {"cell": {"a": 5.756, "c": 10.804}, "sites": [["Ag", "2a", 0, 0, 0], ["Ag", "2c", 0, 0.5, 0.25], ["Mg", "2b", 0, 0, 0.5], ["Ge", "2d", 0, 0.5, 0.75], ["S", "8g", 0.217, 0.269, 0.6314]], "relaxed_in": "r²SCAN", "starting_structure": "a calculated one, made by putting other elements into a structure from the Materials Project or the Crystallography Open Database and relaxing it with the learned potential PET-OMat"}, "values": {"electron_frohlich_coupling": 0.502, "electron_polaron_binding_meV": 18, "electron_polaron_mass_m_e": 0.25, "hole_frohlich_coupling": null, "hole_polaron_binding_meV": null, "hole_polaron_mass_m_e": null, "mean_longitudinal_polar_phonon_meV": 37}, "ground_state": {"method": "r²SCAN", "program": "dft", "energy_above_hull_meV_per_atom": 3, "magnetic_order": "none"}, "notes_on_the_results": {"notes": ["ε∞ is 5.72 and ε₀ is 8.17, and 1/ε∞ − 1/ε₀, as a mean over directions, is 0.0525. The longitudinal polar modes that screen most lie between 13 and 51 meV. One mean stands for them only roughly.", "Electrons, at Γ: the conductivity mass is 0.23, and α uses ⟨√m⟩² = 0.23. Summed over the polar modes, α is 0.50, and with a mean phonon of 37 meV the length √(ħ/2mω) is 21.4 Å. The polaron is bound by 18.4 meV, and its mass is 0.25.", "Holes, at Γ: the conductivity mass is 0.92, and α uses ⟨√m⟩² = 1.6. Summed over the polar modes, α is 1.35, and with a mean phonon of 36 meV the length √(ħ/2mω) is 8.0 Å. The polaron is bound by 49.7 meV, and its mass is 1.3. With the band's anisotropy, the coupling is taken to add to the polaron's mass as α = 1.98 would in a round band. By direction and band, the masses run from about 0.35 to 4.9 or more, so one mass stands for them only roughly. None of these numbers for the holes counts as a value, since in r²SCAN another valley, or a flat stretch of the band, lies within 0.05 eV of their edge, and the model leaves that out."]}, "run_times": {"this_property": ["r²SCAN DFPT Γ-point phonons, permittivity and Born charges with their ground state (8 atoms, 75 k-points, 144-point k-mesh for the field's response in a reduced basis): 5.6 min on 16 vCPUs (AMD EPYC).", "r²SCAN single point with band energies, 3 runs (8 atoms, 4×4×4 k-mesh): from 7 s (bands at 15 k-points) to 22 s (bands at 49 k-points) on 4 vCPUs (AMD EPYC), summing to 43 s.", "Together these used 93 vCPU-minutes."]}}